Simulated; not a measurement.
{"formula": "CdTe", "space_group": "F-43m", "property": "a dopant's or impurity's charge states, levels and formation energy", "of": {"defect": "Cr on Cd's site"}, "series": ["Guests on Cd's site in CdTe (F-43m)", "Cr on Cd's site in different crystals"], "results": {"r²SCAN+rVV10": {"method": {"name": "r²SCAN+rVV10 supercell at one k-point, searched from several starting structures in PBEsol, corrected for its size, and set against HSE06's band edges, with the energies of the states that are stable or nearly so from a larger supercell of 128 atoms at four k-points", "program": "VASP 6.6.1 for the supercells and the alignment of the band edges, and our DFT code for the host's permittivities, gap in HSE06 and competing phases, with our own scripts for the search, the relaxations and the size correction", "known_error": "As it's run here, against 45 measured levels of 3d metals on a site (19 in Si or Ge), this method was 0.21 eV off on average, or 17% of the gap (101% at worst), and mostly too high, where guessing mid-gap is 24% off. Any that it didn't find in the gap (8) count as at its edge. That missed our pass mark, since it often mistook the change from one guest to another. As it's run here, 30 levels of 3d metals were 0.19 eV from measured ones on average, or 22% of their mean depth, and mostly too high. Any that it didn't find in the gap (1) count as at its edge. The tests of the method as it's run here weren't blind: the calculation, and our rules for which values count, were refined after results on those cases had been seen, though nothing was fitted to them. With earlier builds and no larger supercell, a blind test passed our mark on 28 levels of Ti to Cu, nearly all in tetrahedral semiconductors, whose depths were 0.18 eV from measured ones on average (21% of the mean depth), though both in gaps of over 3.5 eV were 0.8 eV too high. Formation energies were checked only for 8 interstitial 3d metals in Si, and were 0.43 eV (16%) from measured ones on average, and mostly too low.", "formation_energies": "They are VASP's, all raised by 0.03 eV, which is our DFT code's difference from it on single points at a charge of 0, each with its own elements. That is because VASP's PAW files here are lighter."}, "values": {"host_band_gap_in_HSE06_eV": 1.57, "stable_charges": [1, 0, -1], "transition_levels": [{"charges": "+1/0", "above_valence_band_eV": 0.39, "below_conduction_band_eV": 1.18}, {"charges": "0/-1", "above_valence_band_eV": 1.25, "below_conduction_band_eV": 0.32}], "formation_energy_with_fermi_level_at_valence_band_top_eV": {"+2": 1.01, "+1": 0.55, "0": 0.94, "-1": 2.2}, "formation_energy_with_fermi_level_in_mid_gap_eV": 0.94, "growth_for_these_energies": {"favours_the_defect": "most", "chemical_potentials_from_elements_at_0_K_eV": {"Cr": 0.0, "Cd": -0.23}, "in_equilibrium_with": ["elemental Cr", "solid Cr₃Te₄ from the Materials Project"]}, "unpaired_electrons": {"+1": 3, "0": 4, "-1": 5}, "capture_of_a_carrier": {"check_of_the_relaxation_energy": {"method": "r²SCAN+rVV10 in VASP, on its own structures, corrected for each cell's size", "in_the_first_supercell_at_one_k_point_eV": 0.18, "in_128_atoms_with_four_k_points_eV": 0.14}, "charge_before": 1, "captures": "electron", "zero_phonon_line_eV": 1.18, "relaxation_energy_eV": 0.18, "mean_phonon_energy_meV": 15, "huang_rhys_factor": 12.3, "classical_barrier_to_nonradiative_capture_eV": 1.41, "emission_peak_if_radiative_eV": 1.0, "emission_width_at_300_K_eV": 0.23}}, "bader_charges": {"method": "Bader's partition of r²SCAN+rVV10's density in our DFT code, on VASP's structures and spins, in units of e. They are usually much smaller than formal charges.", "by_the_cell's_charge": {"+1": {"guest": 1.02, "atom_that_it_replaces": 0.61, "nearest_neighbours": [{"element": "Te", "count": 4, "mean_charge": -0.65, "in_the_perfect_crystal": -0.61}]}, "0": {"guest": 0.94, "atom_that_it_replaces": 0.61, "nearest_neighbours": [{"element": "Te", "count": 4, "mean_charge": -0.69, "in_the_perfect_crystal": -0.61}]}, "−1": {"guest": 0.72, "atom_that_it_replaces": 0.61, "nearest_neighbours": [{"element": "Te", "count": 4, "mean_charge": -0.7, "in_the_perfect_crystal": -0.61}]}}}, "second_code": {"method": "Our DFT code repeated the stable states in r²SCAN+rVV10 as single points on VASP's structures and spins, with its own PAW files and its own energies of the elements. It then searched each for a lower electronic state, with the spin free and the atoms held. The structures, the band edges, any change in a larger supercell and any hydrogen-like estimate are taken from the first calculation, so those aren't checked.", "levels_above_valence_band": {"(+1/0)": {"VASP_eV": 0.39, "dft_eV": 0.4, "difference_as_percent_of_the_gap": 0.6}, "(0/−1)": {"VASP_eV": 1.25, "dft_eV": 1.28, "difference_as_percent_of_the_gap": 2.0}}, "formation_energy_from_the_elements_in_mid_gap": {"VASP_eV": 1.14, "dft_eV": 1.17, "difference_as_percent": 2.7}, "search_by_charge": {"+1": "It found no state more than 0.05 eV lower.", "0": "It found no state more than 0.05 eV lower.", "−1": "It found no state more than 0.05 eV lower."}}}, "HSE06": {"method": {"name": "HSE06 supercell at one k-point, with the atoms relaxed from where r²SCAN+rVV10 left them after a search in PBEsol, and corrected for its size, with r²SCAN+rVV10's changes of energy in a larger supercell of 128 atoms at four k-points", "program": "Our DFT code, after the semilocal runs in VASP 6.6.1, with our own scripts for the search, the relaxations and the size correction", "known_error": "As it's run here, against 45 measured levels of 3d metals on a site (19 in Si or Ge), this method was 0.18 eV off on average, or 16% of the gap (101% at worst), where guessing mid-gap is 24% off. Any that it didn't find in the gap (7) count as at its edge. That missed our pass mark, since it often mistook the change from one guest to another. As it's run here, 30 levels of 3d metals were 0.18 eV from measured ones on average, or 21% of their mean depth. Any that it didn't find in the gap (5) count as at its edge. The tests of the method as it's run here weren't blind: the calculation, and our rules for which values count, were refined after results on those cases had been seen, though nothing was fitted to them."}, "values": {"host_band_gap_eV": 1.58, "stable_charges": [1, 0, -1], "transition_levels": [{"charges": "+1/0", "above_valence_band_eV": 0.03, "below_conduction_band_eV": 1.54}, {"charges": "0/-1", "above_valence_band_eV": 1.29, "below_conduction_band_eV": 0.29}], "capture_of_a_carrier": {"check_of_the_relaxation_energy": {"method": "r²SCAN+rVV10 in VASP, on its own structures, corrected for each cell's size", "in_the_first_supercell_at_one_k_point_eV": 0.12, "in_128_atoms_with_four_k_points_eV": 0.13}, "charge_before": -1, "captures": "hole", "zero_phonon_line_eV": 1.29, "relaxation_energy_eV": 0.15, "mean_phonon_energy_meV": 17, "huang_rhys_factor": 9.3, "classical_barrier_to_nonradiative_capture_eV": 2.08, "emission_peak_if_radiative_eV": 1.13, "emission_width_at_300_K_eV": 0.21}}}, "DD-RSH-CAM": {"method": {"name": "DD-RSH-CAM supercell at one k-point, with the atoms relaxed from where r²SCAN+rVV10 left them after a search in PBEsol, and corrected for its size, with r²SCAN+rVV10's changes of energy in a larger supercell of 128 atoms at four k-points", "program": "Our DFT code, after the semilocal runs in VASP 6.6.1, with our own scripts for the search, the relaxations and the size correction", "known_error": "As it's run here, against 42 measured levels of 3d metals on a site (19 in Si or Ge), this method was 0.23 eV off on average, or 19% of the gap (89% at worst), where guessing mid-gap is 24% off. Any that it didn't find in the gap (7) count as at its edge. That missed our pass mark, since it often mistook the change from one guest to another. It gave no value for 3 more. As it's run here, 27 levels of 3d metals were 0.44 eV from measured ones on average, or 51% of their mean depth. We count that as a miss. Any that it didn't find in the gap (7) count as at its edge. It gave no value for 3 more, which may be the harder ones. The tests of the method as it's run here weren't blind: the calculation, and our rules for which values count, were refined after results on those cases had been seen, though nothing was fitted to them."}, "values": {"host_band_gap_eV": 1.96, "stable_charges": null, "transition_levels": [{"charges": "+1/0", "above_valence_band_eV": null, "below_conduction_band_eV": null}, {"charges": "0/-1", "above_valence_band_eV": 1.77, "below_conduction_band_eV": 0.2}], "capture_of_a_carrier": {"check_of_the_relaxation_energy": {"method": "r²SCAN+rVV10 in VASP, on its own structures, corrected for each cell's size", "in_the_first_supercell_at_one_k_point_eV": 0.12, "in_128_atoms_with_four_k_points_eV": 0.13}, "charge_before": -1, "captures": "hole", "zero_phonon_line_eV": 1.77, "relaxation_energy_eV": 0.16, "mean_phonon_energy_meV": 17, "huang_rhys_factor": 9.3, "classical_barrier_to_nonradiative_capture_eV": 4.06, "emission_peak_if_radiative_eV": 1.61, "emission_width_at_300_K_eV": 0.22}}}}, "agreement": "The functionals r²SCAN+rVV10 and HSE06 agree that this defect can turn positive (a donor level) or negative (an acceptor level), and that it is stable at a charge of +1, 0 and −1. A level counts here however deep it is, and needn't dope the crystal. The defect has no settled list of charges in DD-RSH-CAM. Of the levels that can be compared, (+1/0) differs most: r²SCAN+rVV10 and HSE06 put it 25% and 2% of the way up their gaps, and differ by 23% of the gap. Levels that aren't settled in DD-RSH-CAM are left out of this comparison, and may differ more. These results aren't independent: the hybrids start from r²SCAN+rVV10's structures and spins, or from each other's, and try no other charge, and r²SCAN+rVV10 takes HSE06's band edges.", "formation_energy_from_the_elements_in_mid_gap": {"about": "The guest comes from its element at 0 K, and any atom that it replaces returns to its own, so no compound limits their chemical potentials. The Fermi level is in the middle of HSE06's gap, and each method has its own lowest charge there. The elements have r²SCAN's structures and magnetic orders in each method, but for weak moments and moves worth under 0.05 eV, and any change that r²SCAN found in a larger supercell is added in each. Unless it's noted otherwise, the r²SCAN and rev-vdW-DF2 values are VASP's, shifted by our DFT code's difference from it on single points in r²SCAN. The HSE06 value comes from the same code and supercells as its levels, with no dispersion forces. The rev-vdW-DF2 value comes from single points in VASP on r²SCAN's structures and spins, at each charge within 0.5 eV of the lowest in r²SCAN. HSE06's and rev-vdW-DF2's formation energies haven't been checked against measurements. HSE06's value rests on elemental Cr, and a hybrid is poorly suited to a magnetic metal.", "r²SCAN+rVV10": {"program": "VASP, shifted towards our DFT code", "charge": 0, "energy_eV": 1.17}, "HSE06": {"program": "our DFT code", "charge": 0, "energy_eV": 0.71, "by_charge_with_fermi_level_at_valence_band_top_eV": {"+1": 0.68, "0": 0.71, "−1": 2.0}}, "rev-vdW-DF2": {"program": "VASP, shifted towards our DFT code", "charge": 0, "energy_eV": 1.57}, "agreement": {"on_the_sign": "they agree", "spread_eV": 0.86, "spread_as_percent_of_the_mean_size": 75}}, "explaining_quantities": {"about": "These are for the first supercell, and the charges that came out stable, except those whose energy is only an estimate. Each functional relaxes from the last one's structure, and stops once it's predicted to gain under 8 meV more (16 in r²SCAN, after its first step), so distances may be a few hundredths of an Å off its own minimum, or still the last one's. One k-point can split bonds that should be equal, by as much as 6% for a soft centre in a narrow gap, and so a splitting of that size doesn't show a real distortion. A guest's move off its site may be false too. Orbitals are Kohn–Sham ones at the supercell's one k-point, which misses the band edges, and count from that functional's own valence-band top with no correction for the cell's charge, so they aren't transition levels. The nearest atoms needn't all be bonded.", "host_band_edges_on_r²SCAN+rVV10's_structure_with_the_mean_potentials_aligned": {"r²SCAN+rVV10": {"valence_band_top_eV": 0.0, "conduction_band_bottom_eV": 1.17}, "HSE06": {"valence_band_top_eV": -0.25, "conduction_band_bottom_eV": 1.32}}, "host_static_permittivity_in_r²SCAN_principal_values": [10.4, 10.4, 10.4], "r²SCAN+rVV10": {"moments_and_shares": "within VASP's atomic spheres", "nearest_atoms_of_the_replaced_atom_Å": {"Te": [2.81, 2.82, 2.83, 2.83]}, "by_charge": {"+1": {"nearest_atoms_Å": {"Te": [2.68, 2.68, 2.69, 2.69]}, "guest_off_its_site_Å": 0.04, "largest_move_of_a_host_atom_Å": 0.16, "the_cell's_moment_μB": 3, "moment_on_the_guest_μB": 3.19, "highest_filled_orbital": {"eV": -0.13, "percent_on_the_guest": 1}, "lowest_empty_orbital": {"eV": 0.29, "percent_on_the_guest": 58}}, "0": {"nearest_atoms_Å": {"Te": [2.71, 2.72, 2.74, 2.74]}, "guest_off_its_site_Å": 0.03, "largest_move_of_a_host_atom_Å": 0.12, "the_cell's_moment_μB": 4, "moment_on_the_guest_μB": 3.45, "highest_filled_orbital": {"eV": 0.32, "percent_on_the_guest": 63}, "lowest_empty_orbital": {"eV": 0.75, "percent_on_the_guest": 67}}, "-1": {"no_atom_moved_in_this_functional": true, "nearest_atoms_Å": {"Te": [2.72, 2.72, 2.72, 2.72]}, "guest_off_its_site_Å": 0.04, "largest_move_of_a_host_atom_Å": 0.13, "the_cell's_moment_μB": 5, "moment_on_the_guest_μB": 3.72, "highest_filled_orbital": {"eV": 1.23, "percent_on_the_guest": 77}, "lowest_empty_orbital": {"eV": 2.15, "percent_on_the_guest": 0}}}}, "HSE06": {"moments_and_shares": "Hirshfeld's and Voronoi's, in our DFT code", "nearest_atoms_of_the_replaced_atom_Å": {"Te": [2.81, 2.82, 2.83, 2.83]}, "by_charge": {"+1": {"nearest_atoms_Å": {"Te": [2.68, 2.69, 2.7, 2.7]}, "guest_off_its_site_Å": 0.06, "largest_move_of_a_host_atom_Å": 0.16, "the_cell's_moment_μB": 3, "moment_on_the_guest_μB": 3.6, "highest_filled_orbital": {"eV": -0.17, "percent_on_the_guest": 1}, "lowest_empty_orbital": {"eV": 0.55, "percent_on_the_guest": 35}}, "0": {"nearest_atoms_Å": {"Te": [2.72, 2.73, 2.77, 2.77]}, "guest_off_its_site_Å": 0.03, "largest_move_of_a_host_atom_Å": 0.11, "the_cell's_moment_μB": 4, "moment_on_the_guest_μB": 3.85, "highest_filled_orbital": {"eV": -0.14, "percent_on_the_guest": 20}, "lowest_empty_orbital": {"eV": 1.51, "percent_on_the_guest": 66}}, "-1": {"nearest_atoms_Å": {"Te": [2.76, 2.76, 2.76, 2.76]}, "guest_off_its_site_Å": 0.05, "largest_move_of_a_host_atom_Å": 0.09, "the_cell's_moment_μB": 5, "moment_on_the_guest_μB": 4.41, "highest_filled_orbital": {"eV": 0.97, "percent_on_the_guest": 61}, "lowest_empty_orbital": {"eV": 2.6, "percent_on_the_guest": 1}}}}, "DD-RSH-CAM": {"moments_and_shares": "Hirshfeld's and Voronoi's, in our DFT code", "nearest_atoms_of_the_replaced_atom_Å": {"Te": [2.81, 2.82, 2.83, 2.83]}, "by_charge": {"+1": {"is_settled": false, "nearest_atoms_Å": {"Te": [2.74, 2.75, 2.78, 2.78]}, "guest_off_its_site_Å": 0.05, "largest_move_of_a_host_atom_Å": 0.1, "the_cell's_moment_μB": 3, "moment_on_the_guest_μB": 3.81, "highest_filled_orbital": {"eV": -0.17, "percent_on_the_guest": 1}, "lowest_empty_orbital": {"eV": 0.41, "percent_on_the_guest": 4}}, "0": {"is_settled": false, "nearest_atoms_Å": {"Te": [2.76, 2.76, 2.81, 2.81]}, "guest_off_its_site_Å": 0.04, "largest_move_of_a_host_atom_Å": 0.07, "the_cell's_moment_μB": 4, "moment_on_the_guest_μB": 3.85, "highest_filled_orbital": {"eV": -0.14, "percent_on_the_guest": 1}, "lowest_empty_orbital": {"eV": 2.66, "percent_on_the_guest": 71}}, "-1": {"is_settled": false, "nearest_atoms_Å": {"Te": [2.78, 2.78, 2.78, 2.78]}, "guest_off_its_site_Å": 0.05, "largest_move_of_a_host_atom_Å": 0.08, "the_cell's_moment_μB": 5, "moment_on_the_guest_μB": 4.53, "highest_filled_orbital": {"eV": 0.72, "percent_on_the_guest": 50}, "lowest_empty_orbital": {"eV": 3.0, "percent_on_the_guest": 1}}}}}, "structure": {"host": {"relaxed_in": "r²SCAN+rVV10", "relaxed_by": "our DFT code", "cell": {"a": 6.517}, "sites": [["Cd", "4a", 0, 0, 0], ["Te", "4c", 0.25, 0.25, 0.25]], "starting_structure": "a measured one from the Crystallography Open Database"}, "defect_in_r²SCAN+rVV10": {"supercell_vectors_Å": [[9.775, 0.0, -9.775], [0.0, 9.775, -9.775], [9.775, 9.775, 0.0]], "the_16_nearest_atoms_from_the_guest_by_charge_Å": {"+1": [["Te", -1.6, 1.43, -1.6], ["Te", 1.59, 1.45, 1.6], ["Te", 1.53, -1.58, -1.55], ["Te", -1.55, -1.57, 1.54], ["Cd", 0.0, 3.19, -3.26], ["Cd", -3.26, 3.19, 0.01], ["Cd", 3.26, 3.2, 0.0], ["Cd", 0.0, 3.2, 3.27], ["Cd", 3.25, -3.27, 0.02], ["Cd", 3.26, 0.0, -3.26], ["Cd", 0.01, -3.27, 3.26], ["Cd", -3.26, -3.27, -0.02], ["Cd", -0.02, -3.27, -3.26], ["Cd", -3.27, 0.0, 3.26], ["Cd", 3.29, -0.06, 3.3], ["Cd", -3.31, -0.07, -3.3]], "0": [["Te", 1.55, -1.61, -1.54], ["Te", -1.54, -1.61, 1.56], ["Te", 1.56, 1.61, 1.58], ["Te", -1.57, 1.61, -1.58], ["Cd", 3.22, 0.03, -3.21], ["Cd", -3.21, 0.02, 3.22], ["Cd", -3.23, 0.06, -3.24], ["Cd", -3.24, -3.23, -0.01], ["Cd", 3.23, 0.06, 3.24], ["Cd", 0.0, -3.24, -3.25], ["Cd", 3.26, -3.23, 0.02], ["Cd", 0.02, -3.24, 3.27], ["Cd", -3.24, 3.29, -0.01], ["Cd", -0.01, 3.29, -3.24], ["Cd", 3.24, 3.29, 0.03], ["Cd", 0.02, 3.3, 3.26]], "-1": [["Te", 1.55, 1.6, 1.55], ["Te", 1.58, -1.55, -1.57], ["Te", -1.55, 1.61, -1.55], ["Te", -1.57, -1.55, 1.59], ["Cd", -3.22, -3.19, 0.04], ["Cd", 0.04, -3.2, -3.22], ["Cd", 3.23, -3.2, -0.02], ["Cd", 3.22, 0.02, -3.21], ["Cd", -3.22, 0.1, -3.22], ["Cd", -0.03, -3.2, 3.24], ["Cd", 3.22, 0.1, 3.23], ["Cd", -3.21, 0.01, 3.24], ["Cd", -3.22, 3.28, -0.03], ["Cd", -0.04, 3.29, -3.22], ["Cd", 3.23, 3.28, 0.06], ["Cd", 0.06, 3.28, 3.24]]}}}, "notes": {"on all the methods": ["Charges from +4 to −2 were calculated, in a supercell of 54 atoms whose images lie 13.8 Å apart. There, at one mean-value k-point, away from Γ, VASP relaxed 55 defect structures with PBEsol, and then, with r²SCAN+rVV10, the best at each charge that the defect held. A relaxation stops, often at its first step in the second functional, once it is predicted to gain under 4 meV more in the first or 8 meV in the second (16 after its first step), and that gain is counted. One that runs out of steps may have up to 50 meV left. The size correction (after Kumagai and Oba) uses a static permittivity of 10.4. Of the structures in PBEsol, 16 began from random distortions, at charges of +2, +1, 0 and −1. Where PBEsol left other forms near the best there, the lowest few were relaxed in r²SCAN+rVV10 too. That stage found no clearly lower state that is counted.", "Only the nearest neighbours are listed, so longer bonds may be left out.", "Every value leaves out spin–orbit coupling, which in r²SCAN+rVV10 narrows the host's gap by 0.26 eV (22%).", "The host was relaxed with its symmetry kept. On a coarser k-mesh that both codes took, VASP's gap with the supercell's PAW files differs from our DFT code's in HSE06 by −0.092 eV (−5.8%), and in DD-RSH-CAM by −0.060 eV (−3.1%). The conduction-band bottom is set by our DFT code's gap, so depths below it from VASP's cells would change by as much against VASP's own.", "DD-RSH-CAM's share of exact exchange comes from the electronic permittivity in r²SCAN, and wasn't made self-consistent. Fitted to the screening in the random-phase approximation on r²SCAN's bands, its inverse range is 1.14 Å⁻¹.", "The search can still miss a lower structure. In 91 settled defects of a random sample, twelve further random starting structures at each charge that they held lowered the least energy at some Fermi level by over 0.1 eV in 11, in r²SCAN's first supercell. The median of those falls was 0.4 eV (17% of the gap), and the largest 1.9 eV. Counting unstable charges too, 27 of 424 states fell by over 0.1 eV. This record's values include no such further random structures.", "To scale any error here, 0.1 eV is 6.3% of this crystal's gap in HSE06. The tests and other runs of ours that the methods' notes cite mostly used earlier builds of the programs."], "on r²SCAN+rVV10": ["Aligned by the mean electrostatic potential, HSE06's valence-band top lies 0.25 eV below r²SCAN+rVV10's, and its conduction-band bottom 0.15 eV above r²SCAN+rVV10's, whose gap is 1.17 eV with the supercell's settings. Unless it is said below, a deep level stays put while those edges move, so its depth changes by that edge's shift.", "With r²SCAN+rVV10, VASP also relaxed the states that are stable or nearly so in a larger supercell, of 128 atoms whose images lie 18.4 Å apart, and corrected them likewise. That changed their energies by +0.09 eV at +1, +0.07 eV at 0 and −0.02 eV at −1. In that cell they and the perfect crystal were last relaxed with four k-points in place of one, which by itself changed their energies by up to 0.07 eV. The results include those changes, while the structures and the relaxation that follows a capture are the first cell's. Any other charge takes the change of the nearest one that was repeated. Counting from the valence-band top, the first cell alone gave (+1/0) at 0.41 eV; (0/−1) at 1.34 eV.", "At a charge of +1, with three unpaired electrons and 84% of the atoms' spin on one Cr, it has 4 Te at 2.69 Å, where Cd had 4 Te at 2.82 Å. At a charge of 0, with four unpaired electrons and 92% of the atoms' spin on one Cr, it has 4 Te at 2.71 to 2.74 Å, where Cd had 4 Te at 2.82 Å. At a charge of −1, with five unpaired electrons and 93% of the atoms' spin on one Cr, it has 4 Te at 2.72 Å, where Cd had 4 Te at 2.82 Å.", "At a charge of +1 the defect can capture an electron from the conduction-band bottom, which frees 1.18 eV. The atoms then move, by 3.0 amu^½ Å in mass-weighted distance, and give 0.18 eV to phonons, so the emission peaks at 1.00 eV. Of that relaxation, 0.05 eV is the correction for the cell's size, mostly for the ions' polarisation beyond it. The motion and its forces are only those within the cell. By the forces that set off that motion, the phonons' mean energy is 15 meV, and so the Huang–Rhys factor is 12. That makes the band 0.12 eV wide at half its height in the cold, and 0.23 eV at 300 K. The two states' parabolas cross 1.4 eV up, which is the classical barrier to capture without light. Any error in HSE06's gap passes into these energies. Stiff modes rule the phonons' mean energy, so the Huang–Rhys factor is a lower bound. This isn't the light of a transition within Cr's own d or f shells, which wasn't calculated. In our tests of an earlier version of this method in GaN, emission peaks were 0.15 to 0.9 eV too low, or 4 to 26% of its gap.", "Where Cr has a partly filled d or f shell, its levels are less sure, since r²SCAN misplaces such a shell.", "No formation energy is given at a charge of +4 or −2, where the spin that lay lowest in PBEsol had some of its charge in a band, so that the one that was kept may be an excited state.", "At a charge of +2, where it isn't stable, the last carriers may be the band's own, which only so small a cell holds near the defect.", "The chemical potentials rest on energies at 0 K in r²SCAN+rVV10, by our DFT code, of the elements, the host and any competing phases, each relaxed within its symmetry and searched for lower magnetic states in small cells. Those phases were picked from lists of known and predicted crystals by earlier calculations and learned potentials' estimates, so one may have been missed. Unmeasured cells that seem to be only the host with a little of the guest weren't counted."], "on HSE06": ["Our DFT code then relaxed the perfect cell and eight of the defect's structures in HSE06, on the same lattice but without dispersion forces. The perfect cell's atoms hardly moved. The valence-band top is the perfect cell's highest level, moved by HSE06's step from its k-point to the true top, and the gap of 1.6 eV is HSE06's by our DFT code.", "At each structure's end our DFT code searched for a lower electronic state, with the net spin free. The atoms were held in that search, so it can miss a state that is lower only once they have moved. At a charge of −2 it found a state 2.81 eV lower, with a net moment of 4.0 μB, which isn't counted, since a carrier is in a band or a wide orbital there, which gains too much by exchange with itself in so small a cell.", "With r²SCAN+rVV10, VASP also relaxed the states that are stable or nearly so in a larger supercell, of 128 atoms whose images lie 18.4 Å apart, and corrected them likewise. That changed their energies by +0.09 eV at +1, +0.07 eV at 0 and −0.02 eV at −1. In that cell they and the perfect crystal were last relaxed with four k-points in place of one, which by itself changed their energies by up to 0.07 eV. HSE06 wasn't run in that cell, and its energies at those charges are given the same changes. Any other charge takes the change of the nearest one that was repeated.", "As the Fermi level rises through the gap, the defect's charge goes from +1 to 0, then −1. (+1/0) lies 0.03 eV above the valence-band top and 1.54 eV below the conduction-band bottom. (0/−1) lies 1.29 eV above the valence-band top and 0.29 eV below the conduction-band bottom.", "Counting from the valence-band top, the study from r²SCAN+rVV10's energies, in the same gap, has (+1/0) at 0.39 eV; (0/−1) at 1.25 eV.", "At a charge of +1, with three unpaired electrons and 85% of the atoms' spin on one Cr, it has 4 Te at 2.70 Å, where Cd had 4 Te at 2.82 Å. At a charge of 0, with four unpaired electrons and 95% of the atoms' spin on one Cr, it has 4 Te at 2.72 to 2.77 Å, where Cd had 4 Te at 2.82 Å. At a charge of −1, with five unpaired electrons and 88% of the atoms' spin on one Cr, it has 4 Te at 2.76 Å, where Cd had 4 Te at 2.82 Å.", "In HSE06 some of the charge is in a band at a charge of +4, so that state is left out.", "The defect's own relaxation in HSE06 gained 0.01 eV at +2, 0.00 eV at +1, 0.01 eV at 0, 0.02 eV at −1 and 0.03 eV at −2.", "At a charge of −1 the defect can capture a hole from the valence-band top, which frees 1.29 eV. The atoms then move, by 2.4 amu^½ Å in mass-weighted distance, and give 0.15 eV to phonons, so the emission peaks at 1.13 eV. Of that relaxation, 0.06 eV is the correction for the cell's size, mostly for the ions' polarisation beyond it. The motion and its forces are only those within the cell. By the forces that set off that motion, the phonons' mean energy is 17 meV, and so the Huang–Rhys factor is 9.3. That makes the band 0.12 eV wide at half its height in the cold, and 0.21 eV at 300 K. The two states' parabolas cross 2.1 eV up, which is the classical barrier to capture without light. Any error in HSE06's gap passes into these energies. Stiff modes rule the phonons' mean energy, so the Huang–Rhys factor is a lower bound. This isn't the light of a transition within Cr's own d or f shells, which wasn't calculated. This hybrid's light, as it's calculated here, wasn't checked against measurement.", "Where Cr has a partly filled d or f shell, its levels are less sure, since its starting structures and spins come from semilocal functionals, and a hybrid too can misplace such a shell.", "The level (+1/0) lies so near the valence-band top that the charge +1 may not be stable."], "on DD-RSH-CAM": ["Our DFT code then relaxed the perfect cell and eight of the defect's structures in DD-RSH-CAM, on the same lattice but without dispersion forces. The perfect cell's atoms hardly moved. The valence-band top is the perfect cell's highest level, moved by DD-RSH-CAM's step from its k-point to the true top, and the gap of 2.0 eV is DD-RSH-CAM's by our DFT code. DD-RSH-CAM's share of exact exchange falls from 100% at short range to 13% at long range, which is the inverse of the crystal's electronic permittivity, and is half way between at 0.4 Å.", "A carrier is widely spread in the hybrid. In so small a cell such a hole's exchange with itself and the size correction tend to make its level too deep, and it may really be shallow. The levels beside a charge of +1 aren't settled.", "At each structure's end our DFT code searched for a lower electronic state, with the net spin free. The atoms were held in that search, so it can miss a state that is lower only once they have moved. For the states that count it found none more than 0.03 eV lower.", "With r²SCAN+rVV10, VASP also relaxed the states that are stable or nearly so in a larger supercell, of 128 atoms whose images lie 18.4 Å apart, and corrected them likewise. That changed their energies by +0.09 eV at +1, +0.07 eV at 0 and −0.02 eV at −1. In that cell they and the perfect crystal were last relaxed with four k-points in place of one, which by itself changed their energies by up to 0.07 eV. DD-RSH-CAM wasn't run in that cell, and its energies at those charges are given the same changes. Any other charge takes the change of the nearest one that was repeated.", "As the Fermi level rises through the gap, the defect's charge seems to go from +1 to 0, then −1. (+1/0) isn't settled, and came out 0.03 eV above the valence-band top and 1.93 eV below the conduction-band bottom. (0/−1) lies 1.77 eV above the valence-band top and 0.20 eV below the conduction-band bottom.", "Counting from the valence-band top, the study from r²SCAN+rVV10's energies, in HSE06's gap of 1.6 eV, has (+1/0) at 0.39 eV; (0/−1) at 1.25 eV. That puts (+1/0) 1.18 eV and (0/−1) 0.32 eV below HSE06's conduction-band bottom.", "At a charge of +1, with three unpaired electrons and 82% of the atoms' spin on one Cr, it has 4 Te at 2.74 to 2.78 Å, where Cd had 4 Te at 2.82 Å. At a charge of 0, with four unpaired electrons and 96% of the atoms' spin on one Cr, it has 4 Te at 2.76 to 2.81 Å, where Cd had 4 Te at 2.82 Å. At a charge of −1, with five unpaired electrons and 91% of the atoms' spin on one Cr, it has 4 Te at 2.78 Å, where Cd had 4 Te at 2.82 Å.", "In DD-RSH-CAM some of the charge is in a band at a charge of +4, +2 and −2, so those are left out.", "The defect's own relaxation in DD-RSH-CAM gained 0.10 eV at +1, 0.03 eV at 0 and 0.04 eV at −1. At a charge of +1 a carrier has a wide orbital, which in so small a cell gains up to 0.20 eV too much by exchange with itself, so it may be bound that much less.", "At a charge of −1 the defect can capture a hole from the valence-band top, which frees 1.77 eV. The atoms then move, by 2.4 amu^½ Å in mass-weighted distance, and give 0.16 eV to phonons, so the emission peaks at 1.61 eV. Of that relaxation, 0.07 eV is the correction for the cell's size, mostly for the ions' polarisation beyond it. The motion and its forces are only those within the cell. By the forces that set off that motion, the phonons' mean energy is 17 meV, and so the Huang–Rhys factor is 9.3. That makes the band 0.12 eV wide at half its height in the cold, and 0.22 eV at 300 K. The two states' parabolas cross 4.1 eV up, which is the classical barrier to capture without light. Any error in DD-RSH-CAM's gap passes into these energies. Stiff modes rule the phonons' mean energy, so the Huang–Rhys factor is a lower bound. This isn't the light of a transition within Cr's own d or f shells, which wasn't calculated. This hybrid's light, as it's calculated here, wasn't checked against measurement.", "Where Cr has a partly filled d or f shell, its levels are less sure, since its starting structures and spins come from semilocal functionals, and a hybrid too can misplace such a shell."]}, "run_times": ["HSE06 single point, with a search for lower states, in our DFT code, 2 runs (54 atoms): 748 to 2,704 s each on 8 vCPUs (Intel Xeon).", "HSE06 relaxation, with a search for lower states, in our DFT code, 9 runs (54 atoms): 728 to 2,617 s each on 8 vCPUs (AMD EPYC, Intel Xeon).", "HSE06 band edges of the host in our DFT code (2 atoms): 11 s on 16 vCPUs (AMD EPYC).", "DD-RSH-CAM single point, with a search for lower states, in our DFT code, 2 runs (54 atoms): 613 to 3,351 s each on 8 vCPUs (AMD EPYC).", "DD-RSH-CAM relaxation, with a search for lower states, in our DFT code, 9 runs (54 atoms): 520 to 10,239 s each on 8 vCPUs (AMD EPYC, Intel Xeon).", "DD-RSH-CAM band edges of the host in our DFT code (2 atoms): 12 s on 16 vCPUs (AMD EPYC).", "HSE06 single point of a reference in our DFT code, 2 runs (2 atoms): 29 to 35 s each on 8 vCPUs (AMD EPYC).", "r²SCAN+rVV10 single point, with a search for lower states, in our DFT code, 4 runs (54 atoms): 121 to 281 s each on 8 vCPUs (AMD EPYC, Intel Xeon).", "r²SCAN+rVV10 single point of a reference in our DFT code, 2 runs (2 atoms): 5 to 6 s each on 8 vCPUs (AMD EPYC)."]}